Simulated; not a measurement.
{"material": "amorphous Ti₀.₆Ge₀.₄O₂ on GaN", "family": "amorphous insulators on GaN and silicon carbide", "design": {"channel": "GaN", "host": "Ti", "guest": "Ge", "share": 0.4, "nitrogen": 0}, "what": "one periodic stack of amorphous Ti₀.₆Ge₀.₄O₂ and GaN(0001), with two interfaces", "formula": "Ga120Ti23Ge15H18N120O85", "method": "Quenched from the melt with the learned potential PET-MAD, and partly relaxed in r²SCAN with the channel's inner planes held. The barriers use this stack's line-up, HSE06 edges for the channel, and dielectric-dependent PBE0 edges for the vibrating glass. The channel is two mirrored halves, whose backs are capped with hydrogen and face each other across a gap.", "check_against_measurements": {"summary": "Barriers for holes were compared with 18 photoemission values from three groups, mostly of simple oxides on GaN. A change of insulator within one group's values was 0.63 eV off, against 1.03 eV for predicting no change, but among the metal oxides alone it was hardly better than predicting no change. Barriers for electrons failed the same check (1.6 eV off, no better than no change), and oxynitrides, the interface's own dipole and the other properties are unchecked.", "properties": {"barrier for holes": {"bar": "missed, with an error in a change of 0.63 eV, where 0.5 was allowed and predicting no change gives 1.03", "least_change_taken_as_resolved": "0.65 eV"}}, "failed": {"barrier for electrons": "an error in a change of 1.63 eV, against a bar of 0.50 and 1.60 for predicting no change"}}, "known_limit": "Against 12 measured cases on GaN and SiC, ten of this method's conduction edges were within about 0.8 eV, as often high as low. MgO's was about 3 eV too low, and that of an oxide of Al and Ti 1.5 eV too high. So a change in the barrier for electrons between insulators was no better than predicting none.", "caveats": ["By our own rule, a cell is partly crystallised if its cations' strongest Bragg peak is over half a perfect crystal's. Glassy ones have 0.15 to 0.4 of it, and some lie between.", "The hybrid's gaps of these glasses can miss those of real films by about 2 eV either way. Silica's is 9.9 eV against a measured 8.9 (Afanas'ev and Stesmans, 2000), and MgO's barriers on GaN are 2.3 eV for holes and 0.1 for electrons, against a measured 1.2 and 2.8 (Supardan and colleagues, 2019)."], "against_photoemission": "This very pair wasn't compared. In the check's TiO₂ on GaN, the insulator's conduction edge over the channel's valence edge is 0.53 eV above one group's measured value, and the barrier for holes is 0.34 eV above one group's measured value. This design may miss by another amount.", "quench_ps": 14.4, "partly_crystallised": false, "strongest_bragg_peak_of_the_cations": 0.223, "barriers_ev": {"electrons": 0.862, "holes": 1.909}, "r2scan_gap_at_one_k_point_ev": 1.714, "largest_force_left_ev_angstrom": 0.136, "structure_from_learned_potential": {"lattice_angstrom": [[9.567, 5.524, 0.0], [-9.567, 5.524, 0.0], [0.0, 0.0, 46.334]], "sites_fractional": [["Ga", 0.0, 0.504, 0.606], ["Ga", 0.1649, 0.8341, 0.6028], ["Ga", 0.9959, 0.9963, 0.6037], ["Ga", 0.1652, 0.3339, 0.6047], ["Ga", 0.3346, 0.6692, 0.607], ["Ga", 0.3329, 0.1686, 0.6028], ["Ga", 0.4995, 0.5013, 0.6031], ["Ga", 0.6668, 0.8306, 0.6053], ["Ga", 0.4956, 0.0017, 0.6085], ["Ga", 0.6662, 0.3356, 0.6054], ["Ga", 0.8362, 0.6674, 0.6064], ["Ga", 0.8351, 0.1687, 0.6053], ["N", 0.1692, 0.6686, 0.5918], ["N", 0.3346, 0.0024, 0.5911], ["N", 0.1639, 0.1662, 0.5913], ["N", 0.3306, 0.5017, 0.5912], ["N", 0.5006, 0.8383, 0.593], ["N", 0.4994, 0.3337, 0.5906], ["N", 0.6692, 0.6642, 0.591], ["N", 0.8297, 0.0, 0.5911], ["N", 0.6641, 0.1657, 0.5934], ["N", 0.8329, 0.4997, 0.5915], ["N", 0.9987, 0.8329, 0.5901], ["N", 0.0011, 0.3373, 0.5917], ["Ga", 0.1673, 0.6662, 0.5497], ["Ga", 0.3344, 0.0002, 0.5492], ["Ga", 0.166, 0.1666, 0.5491], ["Ga", 0.3326, 0.5006, 0.5494], ["Ga", 0.5, 0.8344, 0.5505], ["Ga", 0.5006, 0.3336, 0.5489], ["Ga", 0.6679, 0.6666, 0.5493], ["Ga", 0.8322, 0.9999, 0.5494], ["Ga", 0.6657, 0.1659, 0.5505], ["Ga", 0.8335, 0.5003, 0.5498], ["Ga", 0.9993, 0.8328, 0.5488], ["Ga", 0.0001, 0.3342, 0.5496], ["N", 0.0, 0.5, 0.5357], ["N", 0.1667, 0.8333, 0.5357], ["N", 0.0, 0.0, 0.5357], ["N", 0.1667, 0.3333, 0.5357], ["N", 0.3333, 0.6667, 0.5357], ["N", 0.3333, 0.1667, 0.5357], ["N", 0.5, 0.5, 0.5357], ["N", 0.6667, 0.8333, 0.5357], ["N", 0.5, 0.0, 0.5357], ["N", 0.6667, 0.3333, 0.5357], ["N", 0.8333, 0.6667, 0.5357], ["N", 0.8333, 0.1667, 0.5357], ["Ga", 0.0, 0.5, 0.4934], ["Ga", 0.1667, 0.8333, 0.4934], ["Ga", 0.0, 0.0, 0.4934], ["Ga", 0.1667, 0.3333, 0.4934], ["Ga", 0.3333, 0.6667, 0.4934], ["Ga", 0.3333, 0.1667, 0.4934], ["Ga", 0.5, 0.5, 0.4934], ["Ga", 0.6667, 0.8333, 0.4934], ["Ga", 0.5, 0.0, 0.4934], ["Ga", 0.6667, 0.3333, 0.4934], ["Ga", 0.8333, 0.6667, 0.4934], ["Ga", 0.8333, 0.1667, 0.4934], ["N", 0.1667, 0.6667, 0.4796], ["N", 0.3333, 1.0, 0.4796], ["N", 0.1667, 0.1667, 0.4796], ["N", 0.3333, 0.5, 0.4796], ["N", 0.5, 0.8333, 0.4796], ["N", 0.5, 0.3333, 0.4796], ["N", 0.6667, 0.6667, 0.4796], ["N", 0.8333, 1.0, 0.4796], ["N", 0.6667, 0.1667, 0.4796], ["N", 0.8333, 0.5, 0.4796], ["N", 0.0, 0.8333, 0.4796], ["N", 1.0, 0.3333, 0.4796], ["Ga", 0.1667, 0.6667, 0.4374], ["Ga", 0.3333, 1.0, 0.4374], ["Ga", 0.1667, 0.1667, 0.4374], ["Ga", 0.3333, 0.5, 0.4374], ["Ga", 0.5, 0.8333, 0.4374], ["Ga", 0.5, 0.3333, 0.4374], ["Ga", 0.6667, 0.6667, 0.4374], ["Ga", 0.8333, 1.0, 0.4374], ["Ga", 0.6667, 0.1667, 0.4374], ["Ga", 0.8333, 0.5, 0.4374], ["Ga", 0.0, 0.8333, 0.4374], ["Ga", 1.0, 0.3333, 0.4374], ["N", 0.0, 0.5, 0.4236], ["N", 0.1667, 0.8333, 0.4236], ["N", 0.0, 0.0, 0.4236], ["N", 0.1667, 0.3333, 0.4236], ["N", 0.3333, 0.6667, 0.4236], ["N", 0.3333, 0.1667, 0.4236], ["N", 0.5, 0.5, 0.4236], ["N", 0.6667, 0.8333, 0.4236], ["N", 0.5, 0.0, 0.4236], ["N", 0.6667, 0.3333, 0.4236], ["N", 0.8333, 0.6667, 0.4236], ["N", 0.8333, 0.1667, 0.4236], ["Ga", 0.0, 0.5, 0.3813], ["Ga", 0.1667, 0.8333, 0.3813], ["Ga", 0.0, 0.0, 0.3813], ["Ga", 0.1667, 0.3333, 0.3813], ["Ga", 0.3333, 0.6667, 0.3813], ["Ga", 0.3333, 0.1667, 0.3813], ["Ga", 0.5, 0.5, 0.3813], ["Ga", 0.6667, 0.8333, 0.3813], ["Ga", 0.5, 0.0, 0.3813], ["Ga", 0.6667, 0.3333, 0.3813], ["Ga", 0.8333, 0.6667, 0.3813], ["Ga", 0.8333, 0.1667, 0.3813], ["N", 0.1667, 0.6667, 0.3675], ["N", 0.3333, 1.0, 0.3675], ["N", 0.1667, 0.1667, 0.3675], ["N", 0.3333, 0.5, 0.3675], ["N", 0.5, 0.8333, 0.3675], ["N", 0.5, 0.3333, 0.3675], ["N", 0.6667, 0.6667, 0.3675], ["N", 0.8333, 1.0, 0.3675], ["N", 0.6667, 0.1667, 0.3675], ["N", 0.8333, 0.5, 0.3675], ["N", 0.0, 0.8333, 0.3675], ["N", 1.0, 0.3333, 0.3675], ["H", 0.3333, 1.0, 0.3455], ["H", 0.1667, 0.1667, 0.3455], ["H", 0.3333, 0.5, 0.3455], ["H", 0.5, 0.8333, 0.3455], ["H", 0.6667, 0.6667, 0.3455], ["H", 0.6667, 0.1667, 0.3455], ["H", 0.8333, 0.5, 0.3455], ["H", 0.0, 0.8333, 0.3455], ["H", 1.0, 0.3333, 0.3455], ["Ga", 0.9961, 0.4955, 0.9992], ["Ga", 0.1596, 0.8259, 0.998], ["Ga", 0.9988, 0.9984, 0.9988], ["Ga", 0.1675, 0.3322, 0.0015], ["Ga", 0.3341, 0.6631, 0.0003], ["Ga", 0.3295, 0.1598, 0.9984], ["Ga", 0.4987, 0.4968, 0.0006], ["Ga", 0.6663, 0.8314, 0.0005], ["Ga", 0.5019, 0.9976, 0.9998], ["Ga", 0.6632, 0.3276, 0.9999], ["Ga", 0.8302, 0.6636, 0.0009], ["Ga", 0.8351, 0.1647, 0.0015], ["N", 0.1646, 0.6631, 0.0125], ["N", 0.3308, 0.9913, 0.0126], ["N", 0.1657, 0.1637, 0.0139], ["N", 0.3352, 0.4994, 0.0151], ["N", 0.5001, 0.8319, 0.0141], ["N", 0.4954, 0.3273, 0.013], ["N", 0.6653, 0.6643, 0.0145], ["N", 0.8335, 0.9965, 0.0139], ["N", 0.6651, 0.1625, 0.0148], ["N", 0.8296, 0.496, 0.0138], ["N", 0.9976, 0.8302, 0.0138], ["N", 0.0006, 0.3341, 0.0142], ["Ga", 0.1665, 0.6667, 0.0552], ["Ga", 0.333, 0.9986, 0.0551], ["Ga", 0.1668, 0.166, 0.0557], ["Ga", 0.334, 0.5003, 0.0564], ["Ga", 0.5002, 0.8335, 0.0559], ["Ga", 0.499, 0.3321, 0.0554], ["Ga", 0.6665, 0.6664, 0.0562], ["Ga", 0.8339, 0.9993, 0.0559], ["Ga", 0.6662, 0.166, 0.0562], ["Ga", 0.8328, 0.4993, 0.0558], ["Ga", 0.0001, 0.8334, 0.0557], ["Ga", 0.0004, 0.334, 0.0561], ["N", 0.0, 0.5, 0.0699], ["N", 0.1667, 0.8333, 0.0699], ["N", 0.0, 0.0, 0.0699], ["N", 0.1667, 0.3333, 0.0699], ["N", 0.3333, 0.6667, 0.0699], ["N", 0.3333, 0.1667, 0.0699], ["N", 0.5, 0.5, 0.0699], ["N", 0.6667, 0.8333, 0.0699], ["N", 0.5, 0.0, 0.0699], ["N", 0.6667, 0.3333, 0.0699], ["N", 0.8333, 0.6667, 0.0699], ["N", 0.8333, 0.1667, 0.0699], ["Ga", 0.0, 0.5, 0.1121], ["Ga", 0.1667, 0.8333, 0.1121], ["Ga", 0.0, 0.0, 0.1121], ["Ga", 0.1667, 0.3333, 0.1121], ["Ga", 0.3333, 0.6667, 0.1121], ["Ga", 0.3333, 0.1667, 0.1121], ["Ga", 0.5, 0.5, 0.1121], ["Ga", 0.6667, 0.8333, 0.1121], ["Ga", 0.5, 0.0, 0.1121], ["Ga", 0.6667, 0.3333, 0.1121], ["Ga", 0.8333, 0.6667, 0.1121], ["Ga", 0.8333, 0.1667, 0.1121], ["N", 0.1667, 0.6667, 0.1259], ["N", 0.3333, 1.0, 0.1259], ["N", 0.1667, 0.1667, 0.1259], ["N", 0.3333, 0.5, 0.1259], ["N", 0.5, 0.8333, 0.1259], ["N", 0.5, 0.3333, 0.1259], ["N", 0.6667, 0.6667, 0.1259], ["N", 0.8333, 1.0, 0.1259], ["N", 0.6667, 0.1667, 0.1259], ["N", 0.8333, 0.5, 0.1259], ["N", 0.0, 0.8333, 0.1259], ["N", 1.0, 0.3333, 0.1259], ["Ga", 0.1667, 0.6667, 0.1682], ["Ga", 0.3333, 1.0, 0.1682], ["Ga", 0.1667, 0.1667, 0.1682], ["Ga", 0.3333, 0.5, 0.1682], ["Ga", 0.5, 0.8333, 0.1682], ["Ga", 0.5, 0.3333, 0.1682], ["Ga", 0.6667, 0.6667, 0.1682], ["Ga", 0.8333, 1.0, 0.1682], ["Ga", 0.6667, 0.1667, 0.1682], ["Ga", 0.8333, 0.5, 0.1682], ["Ga", 0.0, 0.8333, 0.1682], ["Ga", 1.0, 0.3333, 0.1682], ["N", 0.0, 0.5, 0.182], ["N", 0.1667, 0.8333, 0.182], ["N", 0.0, 0.0, 0.182], ["N", 0.1667, 0.3333, 0.182], ["N", 0.3333, 0.6667, 0.182], ["N", 0.3333, 0.1667, 0.182], ["N", 0.5, 0.5, 0.182], ["N", 0.6667, 0.8333, 0.182], ["N", 0.5, 0.0, 0.182], ["N", 0.6667, 0.3333, 0.182], ["N", 0.8333, 0.6667, 0.182], ["N", 0.8333, 0.1667, 0.182], ["Ga", 0.0, 0.5, 0.2242], ["Ga", 0.1667, 0.8333, 0.2242], ["Ga", 0.0, 0.0, 0.2242], ["Ga", 0.1667, 0.3333, 0.2242], ["Ga", 0.3333, 0.6667, 0.2242], ["Ga", 0.3333, 0.1667, 0.2242], ["Ga", 0.5, 0.5, 0.2242], ["Ga", 0.6667, 0.8333, 0.2242], ["Ga", 0.5, 0.0, 0.2242], ["Ga", 0.6667, 0.3333, 0.2242], ["Ga", 0.8333, 0.6667, 0.2242], ["Ga", 0.8333, 0.1667, 0.2242], ["N", 0.1667, 0.6667, 0.238], ["N", 0.3333, 1.0, 0.238], ["N", 0.1667, 0.1667, 0.238], ["N", 0.3333, 0.5, 0.238], ["N", 0.5, 0.8333, 0.238], ["N", 0.5, 0.3333, 0.238], ["N", 0.6667, 0.6667, 0.238], ["N", 0.8333, 1.0, 0.238], ["N", 0.6667, 0.1667, 0.238], ["N", 0.8333, 0.5, 0.238], ["N", 0.0, 0.8333, 0.238], ["N", 1.0, 0.3333, 0.238], ["H", 0.3333, 1.0, 0.26], ["H", 0.1667, 0.1667, 0.26], ["H", 0.3333, 0.5, 0.26], ["H", 0.5, 0.8333, 0.26], ["H", 0.6667, 0.6667, 0.26], ["H", 0.6667, 0.1667, 0.26], ["H", 0.8333, 0.5, 0.26], ["H", 0.0, 0.8333, 0.26], ["H", 1.0, 0.3333, 0.26], ["O", 0.2145, 0.6279, 0.7175], ["O", 0.7304, 0.7082, 0.9098], ["O", 0.9494, 0.9718, 0.6415], ["O", 0.0125, 0.5236, 0.6452], ["Ti", 0.6365, 0.06, 0.8274], ["O", 0.9999, 0.1643, 0.7913], ["Ti", 0.3356, 0.3286, 0.6639], ["Ge", 0.9948, 0.2561, 0.6665], ["O", 0.3653, 0.491, 0.7485], ["O", 0.7659, 0.4659, 0.8553], ["O", 0.6995, 0.7561, 0.8582], ["O", 0.1527, 0.3033, 0.6458], ["O", 0.9353, 0.3767, 0.8115], ["O", 0.1505, 0.4935, 0.7684], ["Ti", 0.7017, 0.3181, 0.8876], ["O", 0.197, 0.514, 0.9123], ["Ti", 0.5432, 0.0219, 0.6874], ["Ti", 0.1696, 0.4443, 0.72], ["O", 0.4591, 0.0099, 0.6491], ["O", 0.2577, 0.3565, 0.6993], ["O", 0.5511, 0.5134, 0.8738], ["O", 0.0736, 0.2766, 0.7405], ["O", 0.0664, 0.7371, 0.6922], ["Ge", 0.6577, 0.6651, 0.945], ["Ti", 0.753, 0.6089, 0.8782], ["O", 0.6051, 0.8857, 0.9024], ["O", 0.6981, 0.2184, 0.8526], ["Ti", 0.4897, 0.8237, 0.9366], ["Ge", 0.9499, 0.6109, 0.6665], ["O", 0.8192, 0.4968, 0.6909], ["O", 0.9741, 0.5847, 0.7484], ["O", 0.4832, 0.6092, 0.6929], ["O", 0.9703, 0.1161, 0.6905], ["Ti", 0.9914, 0.9974, 0.782], ["O", 0.6481, 0.7709, 0.6425], ["O", 0.8098, 0.6588, 0.96], ["Ti", 0.476, 0.4863, 0.718], ["O", 0.0629, 0.6735, 0.9054], ["O", 0.6524, 0.5841, 0.7318], ["Ge", 0.0702, 0.7567, 0.8418], ["Ti", 0.2189, 0.6642, 0.8949], ["O", 0.3594, 0.672, 0.9611], ["O", 0.1527, 0.0105, 0.7908], ["O", 0.9993, 0.0097, 0.7412], ["O", 0.1665, 1.0, 0.9078], ["O", 0.289, 0.7902, 0.802], ["O", 0.5726, 0.0189, 0.7329], ["O", 0.196, 0.3675, 0.9634], ["Ge", 0.3316, 0.5909, 0.7747], ["O", 0.8324, 0.2666, 0.7582], ["O", 0.5455, 0.9985, 0.9586], ["O", 0.201, 0.8608, 0.7459], ["O", 0.8402, 0.8104, 0.6967], ["Ti", 0.5594, 0.7263, 0.885], ["O", 0.4839, 0.6452, 0.9203], ["Ge", 0.152, 0.9906, 0.9455], ["O", 0.1978, 0.9324, 0.8451], ["Ti", 0.3109, 0.4807, 0.9372], ["Ti", 0.1746, 0.0512, 0.8707], ["O", 0.837, 0.1726, 0.9626], ["O", 0.8744, 0.6834, 0.6449], ["O", 0.4421, 0.4623, 0.6414], ["Ti", 0.2404, 0.9055, 0.7853], ["O", 0.3105, 0.1152, 0.9601], ["O", 0.0352, 0.3866, 0.6919], ["O", 0.3305, 0.356, 0.9144], ["Ti", 0.3883, 0.0992, 0.737], ["O", 0.77, 0.4967, 0.7946], ["O", 0.5711, 0.8779, 0.6857], ["O", 0.8679, 0.8779, 0.8081], ["O", 0.6404, 0.2176, 0.8022], ["O", 0.8914, 0.7694, 0.7603], ["O", 0.8525, 0.1925, 0.6445], ["O", 0.0116, 0.0013, 0.9594], ["O", 0.6508, 0.3531, 0.6443], ["O", 0.1126, 0.8157, 0.9575], ["O", 0.1719, 0.8626, 0.6422], ["O", 0.4101, 0.0528, 0.7741], ["Ti", 0.7765, 0.3732, 0.8225], ["O", 0.4863, 0.3552, 0.6912], ["Ge", 0.9621, 0.9564, 0.6773], ["O", 0.381, 0.6747, 0.8672], ["O", 0.7314, 0.2083, 0.9115], ["Ge", 0.6943, 0.1734, 0.9481], ["Ge", 0.3457, 0.732, 0.8331], ["O", 0.4828, 0.9094, 0.8389], ["Ti", 0.6481, 0.1755, 0.7634], ["O", 0.3729, 0.0128, 0.6998], ["Ge", 0.1129, 0.7025, 0.7261], ["Ti", 0.121, 0.1574, 0.7223], ["Ti", 0.8454, 0.9181, 0.8442], ["Ge", 0.5069, 0.7264, 0.6645], ["O", 0.3218, 0.169, 0.6443], ["O", 0.7721, 0.0288, 0.8377], ["O", 0.6519, 0.2945, 0.9612], ["Ti", 0.9497, 0.6272, 0.9368], ["O", 0.5665, 0.2469, 0.7377], ["O", 0.4181, 0.7504, 0.7564], ["O", 0.681, 0.1967, 0.6871], ["O", 0.3059, 0.2285, 0.8616], ["O", 0.6571, 0.8128, 0.9603], ["O", 0.2893, 0.1854, 0.7367], ["O", 0.9789, 0.5214, 0.9598], ["Ge", 0.7799, 0.7617, 0.7321], ["Ti", 0.9919, 0.3148, 0.7791], ["O", 0.0096, 0.0336, 0.8622], ["O", 0.3744, 0.611, 0.8112], ["Ti", 0.657, 0.3482, 0.6819], ["O", 0.7151, 0.8636, 0.7461], ["O", 0.3512, 0.6759, 0.6465], ["Ti", 0.2756, 0.0004, 0.6646], ["O", 0.9222, 0.7387, 0.8585], ["O", 0.5133, 0.5132, 0.9605], ["O", 0.1669, 0.672, 0.8514], ["O", 0.0378, 0.7333, 0.8033], ["O", 0.6372, 0.0067, 0.7851], ["Ge", 0.4268, 0.3469, 0.8864], ["O", 0.3467, 0.8123, 0.9151], ["Ge", 0.5818, 0.8942, 0.7552], ["O", 0.5248, 0.2646, 0.8941], ["O", 0.1422, 0.0295, 0.688], ["O", 0.79, 0.508, 0.9078], ["Ge", 0.9058, 0.6334, 0.7774]]}, "structure_after_r2scan": {"lattice_angstrom": [[9.567, 5.524, 0.0], [-9.567, 5.524, 0.0], [0.0, 0.0, 46.334]], "sites_fractional": [["Ga", 0.0005, 0.5053, 0.6062], ["Ga", 0.1655, 0.8357, 0.6031], ["Ga", 0.9961, 0.9974, 0.6036], ["Ga", 0.1656, 0.3349, 0.6049], ["Ga", 0.3353, 0.6705, 0.6071], ["Ga", 0.3333, 0.17, 0.6032], ["Ga", 0.4997, 0.5019, 0.6032], ["Ga", 0.6671, 0.8323, 0.6056], ["Ga", 0.4965, 0.003, 0.6082], ["Ga", 0.6672, 0.3373, 0.6053], ["Ga", 0.8371, 0.6688, 0.6067], ["Ga", 0.8358, 0.1701, 0.6057], ["N", 0.1697, 0.6701, 0.592], ["N", 0.3352, 0.0041, 0.5913], ["N", 0.1647, 0.1675, 0.5914], ["N", 0.3311, 0.5026, 0.5914], ["N", 0.501, 0.8392, 0.5929], ["N", 0.4997, 0.3346, 0.5908], ["N", 0.6694, 0.666, 0.5915], ["N", 0.8301, 0.0014, 0.5913], ["N", 0.6652, 0.1673, 0.5935], ["N", 0.8338, 0.5015, 0.5915], ["N", 0.9992, 0.8339, 0.5903], ["N", 0.0016, 0.3385, 0.5919], ["Ga", 0.1673, 0.6665, 0.5498], ["Ga", 0.3344, 0.0005, 0.5493], ["Ga", 0.1661, 0.1668, 0.5492], ["Ga", 0.3326, 0.5007, 0.5494], ["Ga", 0.5, 0.8346, 0.5504], ["Ga", 0.5005, 0.3337, 0.5489], ["Ga", 0.668, 0.6669, 0.5495], ["Ga", 0.8322, 0.0001, 0.5494], ["Ga", 0.6659, 0.1661, 0.5504], ["Ga", 0.8337, 0.5006, 0.5497], ["Ga", 0.9993, 0.8328, 0.5489], ["Ga", 0.0002, 0.3344, 0.5497], ["N", 0.0, 0.5, 0.5357], ["N", 0.1667, 0.8333, 0.5357], ["N", 0.0, 0.0, 0.5357], ["N", 0.1667, 0.3333, 0.5357], ["N", 0.3333, 0.6667, 0.5357], ["N", 0.3333, 0.1667, 0.5357], ["N", 0.5, 0.5, 0.5357], ["N", 0.6667, 0.8333, 0.5357], ["N", 0.5, 0.0, 0.5357], ["N", 0.6667, 0.3333, 0.5357], ["N", 0.8333, 0.6667, 0.5357], ["N", 0.8333, 0.1667, 0.5357], ["Ga", 0.0, 0.5, 0.4934], ["Ga", 0.1667, 0.8333, 0.4934], ["Ga", 0.0, 0.0, 0.4934], ["Ga", 0.1667, 0.3333, 0.4934], ["Ga", 0.3333, 0.6667, 0.4934], ["Ga", 0.3333, 0.1667, 0.4934], ["Ga", 0.5, 0.5, 0.4934], ["Ga", 0.6667, 0.8333, 0.4934], ["Ga", 0.5, 0.0, 0.4934], ["Ga", 0.6667, 0.3333, 0.4934], ["Ga", 0.8333, 0.6667, 0.4934], ["Ga", 0.8333, 0.1667, 0.4934], ["N", 0.1667, 0.6667, 0.4796], ["N", 0.3333, 1.0, 0.4796], ["N", 0.1667, 0.1667, 0.4796], ["N", 0.3333, 0.5, 0.4796], ["N", 0.5, 0.8333, 0.4796], ["N", 0.5, 0.3333, 0.4796], ["N", 0.6667, 0.6667, 0.4796], ["N", 0.8333, 1.0, 0.4796], ["N", 0.6667, 0.1667, 0.4796], ["N", 0.8333, 0.5, 0.4796], ["N", 0.0, 0.8333, 0.4796], ["N", 1.0, 0.3333, 0.4796], ["Ga", 0.1667, 0.6667, 0.4374], ["Ga", 0.3333, 1.0, 0.4374], ["Ga", 0.1667, 0.1667, 0.4374], ["Ga", 0.3333, 0.5, 0.4374], ["Ga", 0.5, 0.8333, 0.4374], ["Ga", 0.5, 0.3333, 0.4374], ["Ga", 0.6667, 0.6667, 0.4374], ["Ga", 0.8333, 1.0, 0.4374], ["Ga", 0.6667, 0.1667, 0.4374], ["Ga", 0.8333, 0.5, 0.4374], ["Ga", 0.0, 0.8333, 0.4374], ["Ga", 1.0, 0.3333, 0.4374], ["N", 0.0, 0.5, 0.4236], ["N", 0.1667, 0.8333, 0.4236], ["N", 0.0, 0.0, 0.4236], ["N", 0.1667, 0.3333, 0.4236], ["N", 0.3333, 0.6667, 0.4236], ["N", 0.3333, 0.1667, 0.4236], ["N", 0.5, 0.5, 0.4236], ["N", 0.6667, 0.8333, 0.4236], ["N", 0.5, 0.0, 0.4236], ["N", 0.6667, 0.3333, 0.4236], ["N", 0.8333, 0.6667, 0.4236], ["N", 0.8333, 0.1667, 0.4236], ["Ga", 0.0, 0.5, 0.3813], ["Ga", 0.1667, 0.8333, 0.3813], ["Ga", 0.0, 0.0, 0.3813], ["Ga", 0.1667, 0.3333, 0.3813], ["Ga", 0.3333, 0.6667, 0.3813], ["Ga", 0.3333, 0.1667, 0.3813], ["Ga", 0.5, 0.5, 0.3813], ["Ga", 0.6667, 0.8333, 0.3813], ["Ga", 0.5, 0.0, 0.3813], ["Ga", 0.6667, 0.3333, 0.3813], ["Ga", 0.8333, 0.6667, 0.3813], ["Ga", 0.8333, 0.1667, 0.3813], ["N", 0.1667, 0.6667, 0.3675], ["N", 0.3333, 1.0, 0.3675], ["N", 0.1667, 0.1667, 0.3675], ["N", 0.3333, 0.5, 0.3675], ["N", 0.5, 0.8333, 0.3675], ["N", 0.5, 0.3333, 0.3675], ["N", 0.6667, 0.6667, 0.3675], ["N", 0.8333, 1.0, 0.3675], ["N", 0.6667, 0.1667, 0.3675], ["N", 0.8333, 0.5, 0.3675], ["N", 0.0, 0.8333, 0.3675], ["N", 1.0, 0.3333, 0.3675], ["H", 0.3333, 1.0, 0.3455], ["H", 0.1667, 0.1667, 0.3455], ["H", 0.3333, 0.5, 0.3455], ["H", 0.5, 0.8333, 0.3455], ["H", 0.6667, 0.6667, 0.3455], ["H", 0.6667, 0.1667, 0.3455], ["H", 0.8333, 0.5, 0.3455], ["H", 0.0, 0.8333, 0.3455], ["H", 1.0, 0.3333, 0.3455], ["Ga", 0.9972, 0.4969, 0.9995], ["Ga", 0.1612, 0.8276, 0.9984], ["Ga", 0.9999, 0.9994, 0.9989], ["Ga", 0.1688, 0.3332, 0.0017], ["Ga", 0.3357, 0.6641, 0.0004], ["Ga", 0.3305, 0.1607, 0.9986], ["Ga", 0.4999, 0.4975, 0.001], ["Ga", 0.6679, 0.8321, 0.0008], ["Ga", 0.5034, 0.9984, 0.0001], ["Ga", 0.6641, 0.3282, 0.0001], ["Ga", 0.8314, 0.6642, 0.0011], ["Ga", 0.8364, 0.1659, 0.0016], ["N", 0.1663, 0.6645, 0.0125], ["N", 0.3324, 0.9925, 0.0126], ["N", 0.1667, 0.1646, 0.0139], ["N", 0.3365, 0.5004, 0.0152], ["N", 0.5016, 0.8327, 0.0141], ["N", 0.4966, 0.328, 0.0132], ["N", 0.6666, 0.6651, 0.0146], ["N", 0.8347, 0.9977, 0.0139], ["N", 0.6664, 0.1633, 0.0149], ["N", 0.8307, 0.4967, 0.0138], ["N", 0.9988, 0.8311, 0.0138], ["N", 0.0019, 0.3352, 0.0142], ["Ga", 0.1666, 0.6668, 0.0553], ["Ga", 0.3332, 0.9987, 0.0552], ["Ga", 0.1668, 0.1662, 0.0558], ["Ga", 0.334, 0.5003, 0.0565], ["Ga", 0.5003, 0.8336, 0.056], ["Ga", 0.4991, 0.3322, 0.0555], ["Ga", 0.6667, 0.6665, 0.0564], ["Ga", 0.834, 0.9996, 0.0559], ["Ga", 0.6663, 0.1661, 0.0563], ["Ga", 0.8329, 0.4994, 0.0559], ["Ga", 0.0001, 0.8335, 0.0558], ["Ga", 0.0005, 0.3342, 0.0561], ["N", 0.0, 0.5, 0.0699], ["N", 0.1667, 0.8333, 0.0699], ["N", 0.0, 0.0, 0.0699], ["N", 0.1667, 0.3333, 0.0699], ["N", 0.3333, 0.6667, 0.0699], ["N", 0.3333, 0.1667, 0.0699], ["N", 0.5, 0.5, 0.0699], ["N", 0.6667, 0.8333, 0.0699], ["N", 0.5, 0.0, 0.0699], ["N", 0.6667, 0.3333, 0.0699], ["N", 0.8333, 0.6667, 0.0699], ["N", 0.8333, 0.1667, 0.0699], ["Ga", 0.0, 0.5, 0.1121], ["Ga", 0.1667, 0.8333, 0.1121], ["Ga", 0.0, 0.0, 0.1121], ["Ga", 0.1667, 0.3333, 0.1121], ["Ga", 0.3333, 0.6667, 0.1121], ["Ga", 0.3333, 0.1667, 0.1121], ["Ga", 0.5, 0.5, 0.1121], ["Ga", 0.6667, 0.8333, 0.1121], ["Ga", 0.5, 0.0, 0.1121], ["Ga", 0.6667, 0.3333, 0.1121], ["Ga", 0.8333, 0.6667, 0.1121], ["Ga", 0.8333, 0.1667, 0.1121], ["N", 0.1667, 0.6667, 0.1259], ["N", 0.3333, 1.0, 0.1259], ["N", 0.1667, 0.1667, 0.1259], ["N", 0.3333, 0.5, 0.1259], ["N", 0.5, 0.8333, 0.1259], ["N", 0.5, 0.3333, 0.1259], ["N", 0.6667, 0.6667, 0.1259], ["N", 0.8333, 1.0, 0.1259], ["N", 0.6667, 0.1667, 0.1259], ["N", 0.8333, 0.5, 0.1259], ["N", 0.0, 0.8333, 0.1259], ["N", 1.0, 0.3333, 0.1259], ["Ga", 0.1667, 0.6667, 0.1682], ["Ga", 0.3333, 1.0, 0.1682], ["Ga", 0.1667, 0.1667, 0.1682], ["Ga", 0.3333, 0.5, 0.1682], ["Ga", 0.5, 0.8333, 0.1682], ["Ga", 0.5, 0.3333, 0.1682], ["Ga", 0.6667, 0.6667, 0.1682], ["Ga", 0.8333, 1.0, 0.1682], ["Ga", 0.6667, 0.1667, 0.1682], ["Ga", 0.8333, 0.5, 0.1682], ["Ga", 0.0, 0.8333, 0.1682], ["Ga", 1.0, 0.3333, 0.1682], ["N", 0.0, 0.5, 0.182], ["N", 0.1667, 0.8333, 0.182], ["N", 0.0, 0.0, 0.182], ["N", 0.1667, 0.3333, 0.182], ["N", 0.3333, 0.6667, 0.182], ["N", 0.3333, 0.1667, 0.182], ["N", 0.5, 0.5, 0.182], ["N", 0.6667, 0.8333, 0.182], ["N", 0.5, 0.0, 0.182], ["N", 0.6667, 0.3333, 0.182], ["N", 0.8333, 0.6667, 0.182], ["N", 0.8333, 0.1667, 0.182], ["Ga", 0.0, 0.5, 0.2242], ["Ga", 0.1667, 0.8333, 0.2242], ["Ga", 0.0, 0.0, 0.2242], ["Ga", 0.1667, 0.3333, 0.2242], ["Ga", 0.3333, 0.6667, 0.2242], ["Ga", 0.3333, 0.1667, 0.2242], ["Ga", 0.5, 0.5, 0.2242], ["Ga", 0.6667, 0.8333, 0.2242], ["Ga", 0.5, 0.0, 0.2242], ["Ga", 0.6667, 0.3333, 0.2242], ["Ga", 0.8333, 0.6667, 0.2242], ["Ga", 0.8333, 0.1667, 0.2242], ["N", 0.1667, 0.6667, 0.238], ["N", 0.3333, 1.0, 0.238], ["N", 0.1667, 0.1667, 0.238], ["N", 0.3333, 0.5, 0.238], ["N", 0.5, 0.8333, 0.238], ["N", 0.5, 0.3333, 0.238], ["N", 0.6667, 0.6667, 0.238], ["N", 0.8333, 1.0, 0.238], ["N", 0.6667, 0.1667, 0.238], ["N", 0.8333, 0.5, 0.238], ["N", 0.0, 0.8333, 0.238], ["N", 1.0, 0.3333, 0.238], ["H", 0.3333, 1.0, 0.26], ["H", 0.1667, 0.1667, 0.26], ["H", 0.3333, 0.5, 0.26], ["H", 0.5, 0.8333, 0.26], ["H", 0.6667, 0.6667, 0.26], ["H", 0.6667, 0.1667, 0.26], ["H", 0.8333, 0.5, 0.26], ["H", 0.0, 0.8333, 0.26], ["H", 1.0, 0.3333, 0.26], ["O", 0.2164, 0.6304, 0.7188], ["O", 0.7363, 0.71, 0.9103], ["O", 0.9568, 0.979, 0.6416], ["O", 0.0109, 0.5241, 0.6455], ["Ti", 0.6367, 0.0681, 0.8276], ["O", 0.0025, 0.1714, 0.7925], ["Ti", 0.3403, 0.3356, 0.6643], ["Ge", 0.9981, 0.2607, 0.6666], ["O", 0.369, 0.4959, 0.7488], ["O", 0.7617, 0.4695, 0.855], ["O", 0.7086, 0.7632, 0.8588], ["O", 0.157, 0.3092, 0.6461], ["O", 0.9386, 0.384, 0.8129], ["O", 0.1558, 0.4994, 0.7706], ["Ti", 0.7053, 0.3228, 0.888], ["O", 0.2026, 0.5164, 0.9125], ["Ti", 0.5429, 0.0261, 0.687], ["Ti", 0.1719, 0.4466, 0.7201], ["O", 0.4617, 0.0133, 0.6491], ["O", 0.2591, 0.3567, 0.6999], ["O", 0.5535, 0.5197, 0.8744], ["O", 0.0801, 0.283, 0.7412], ["O", 0.0688, 0.7394, 0.6923], ["Ge", 0.6593, 0.6639, 0.9452], ["Ti", 0.7588, 0.6139, 0.8784], ["O", 0.6101, 0.8865, 0.9029], ["O", 0.7013, 0.2255, 0.8526], ["Ti", 0.4954, 0.8244, 0.9369], ["Ge", 0.951, 0.6138, 0.6667], ["O", 0.8212, 0.5014, 0.6914], ["O", 0.9766, 0.5899, 0.7489], ["O", 0.4796, 0.6084, 0.6924], ["O", 0.975, 0.1216, 0.6907], ["Ti", 0.9932, 0.0043, 0.7825], ["O", 0.6527, 0.787, 0.6436], ["O", 0.8105, 0.657, 0.9603], ["Ti", 0.4825, 0.4946, 0.7185], ["O", 0.0691, 0.675, 0.9058], ["O", 0.6568, 0.5992, 0.7319], ["Ge", 0.076, 0.7614, 0.8419], ["Ti", 0.2247, 0.667, 0.8953], ["O", 0.3632, 0.6702, 0.9612], ["O", 0.1535, 0.0165, 0.7912], ["O", 0.999, 0.014, 0.7415], ["O", 0.168, 0.0014, 0.9078], ["O", 0.293, 0.7979, 0.8023], ["O", 0.5749, 0.0287, 0.7336], ["O", 0.1972, 0.3676, 0.9635], ["Ge", 0.3377, 0.5982, 0.7748], ["O", 0.8391, 0.2752, 0.7589], ["O", 0.5483, 0.9987, 0.9588], ["O", 0.2028, 0.8647, 0.7461], ["O", 0.842, 0.8183, 0.6969], ["Ti", 0.564, 0.727, 0.885], ["O", 0.4912, 0.6467, 0.9208], ["Ge", 0.1527, 0.9928, 0.9454], ["O", 0.2012, 0.938, 0.8452], ["Ti", 0.3144, 0.4825, 0.9379], ["Ti", 0.1772, 0.0556, 0.8708], ["O", 0.8388, 0.1756, 0.9626], ["O", 0.8742, 0.6859, 0.6453], ["O", 0.4476, 0.4689, 0.6418], ["Ti", 0.2414, 0.9105, 0.7854], ["O", 0.3106, 0.1161, 0.9603], ["O", 0.0376, 0.3903, 0.6922], ["O", 0.3343, 0.3568, 0.9151], ["Ti", 0.3944, 0.1058, 0.7375], ["O", 0.7718, 0.5031, 0.7946], ["O", 0.5627, 0.8758, 0.6883], ["O", 0.8709, 0.8836, 0.8088], ["O", 0.6398, 0.2245, 0.8025], ["O", 0.8941, 0.777, 0.7611], ["O", 0.8538, 0.1944, 0.6449], ["O", 0.0114, 0.0011, 0.9595], ["O", 0.6536, 0.3567, 0.6442], ["O", 0.1132, 0.817, 0.9576], ["O", 0.1727, 0.8669, 0.6424], ["O", 0.4106, 0.0584, 0.7746], ["Ti", 0.7777, 0.3799, 0.8227], ["O", 0.4901, 0.3606, 0.6919], ["Ge", 0.9657, 0.962, 0.6774], ["O", 0.3891, 0.6824, 0.8673], ["O", 0.7311, 0.2085, 0.9115], ["Ge", 0.6952, 0.1741, 0.9481], ["Ge", 0.3511, 0.7397, 0.8333], ["O", 0.4834, 0.9189, 0.8397], ["Ti", 0.6545, 0.1859, 0.7639], ["O", 0.3767, 0.0202, 0.6997], ["Ge", 0.115, 0.7062, 0.7264], ["Ti", 0.1241, 0.1614, 0.7227], ["Ti", 0.848, 0.9285, 0.8445], ["Ge", 0.5073, 0.7319, 0.665], ["O", 0.3252, 0.1747, 0.6448], ["O", 0.7738, 0.0377, 0.838], ["O", 0.6527, 0.2948, 0.9613], ["Ti", 0.9571, 0.6334, 0.9373], ["O", 0.5706, 0.2567, 0.739], ["O", 0.4239, 0.757, 0.7563], ["O", 0.6807, 0.2016, 0.6879], ["O", 0.3098, 0.2333, 0.8619], ["O", 0.6601, 0.8126, 0.9606], ["O", 0.2901, 0.1859, 0.7375], ["O", 0.9829, 0.525, 0.96], ["Ge", 0.7875, 0.7769, 0.7327], ["Ti", 0.9966, 0.3235, 0.7808], ["O", 0.0124, 0.0397, 0.8624], ["O", 0.3849, 0.6229, 0.8112], ["Ti", 0.6594, 0.3537, 0.6818], ["O", 0.7236, 0.8778, 0.7478], ["O", 0.3523, 0.6804, 0.6466], ["Ti", 0.2769, 0.0051, 0.6647], ["O", 0.9311, 0.7407, 0.8602], ["O", 0.5139, 0.5133, 0.961], ["O", 0.1735, 0.6779, 0.8515], ["O", 0.0406, 0.7381, 0.8036], ["O", 0.639, 0.015, 0.7856], ["Ge", 0.4301, 0.3518, 0.8867], ["O", 0.3512, 0.8134, 0.9159], ["Ge", 0.5853, 0.9035, 0.7554], ["O", 0.5289, 0.2707, 0.8946], ["O", 0.1442, 0.031, 0.6885], ["O", 0.7956, 0.5103, 0.9073], ["Ge", 0.9083, 0.6402, 0.7777]]}, "definitions": "The barrier for holes is the channel's valence edge less the insulator's, and that for electrons is the insulator's conduction edge less the channel's. By our own rule, the glass's valence edge passes over one filled level for every 20 anions, which in oxides usually puts it 0.2 to 0.7 eV under the highest, and with nitrogen can put it further. Its conduction edge passes over up to as many empty levels that are spread over fewer than ten atoms.", "run_times": ["r²SCAN and HSE06 on the channel's crystal (4 atoms): 11 s on 16 vCPUs (Intel Xeon).", "melt, quench and vibrations of the glass with PET-MAD, 6 runs (105 atoms): 1,888 to 2,292 s each on 4 vCPUs (AMD EPYC).", "r²SCAN relaxation of the glass in the DFT code, 6 runs (105 atoms): 163 to 594 s each on 16 vCPUs (AMD EPYC, Intel Xeon).", "levels of the glass in the DFT code, once with HSE06 and twice with dielectric-dependent PBE0, 6 runs (105 atoms): 386 to 1,176 s each on 16 vCPUs (AMD EPYC, Intel Xeon).", "melt and quench of the insulator on the channel with PET-MAD, 10 runs (291 atoms): 1,417 to 1,939 s each on 16 vCPUs (AMD EPYC).", "r²SCAN relaxation of the stack in the DFT code, 10 runs (381 atoms): 364 to 1,526 s each on 16 vCPUs (AMD EPYC, Intel Xeon)."]}